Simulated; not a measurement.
{"formula": "MgTi3Pt4", "space_group": "Pmma", "property": "electric field gradients and quadrupole couplings", "method": {"name": "r²SCAN", "program": "dft", "known_error": "These runs use the DFT code's usual PAW data, as the ground state did."}, "notes": ["The gradients are for atoms at rest. Vzz is the tensor's principal value of largest size. A coupling is the size of eQVzz/h, for the isotope's tabulated quadrupole moment Q (Stone, IAEA, INDC(NDS)-0833, 2021). A site's number counts its element's sites in the structure's order.", "Spin–orbit coupling is left out, which can move the gradients at and beside Pt. In our tests it moved some heavy elements' by next to nothing, and Bi's in Bi₂Se₃ by over half.", "The gradients are those of the magnetic state, whose order, uneven filling of the orbitals or slight distortion can give a site a gradient or an asymmetry that the structure's symmetry forbids. Where it makes a site's atoms differ, the largest is given. An NQR line leaves out the hyperfine field of that order, which would split it.", "The remaining notes are on the crystal's structure and ground state.", "r²SCAN can give a metal moments that are too large, or that the real one lacks, and can choose the wrong order."], "caution": "Some of these results are doubtful; see the notes after them.", "structure": {"cell": {"a": 9.146, "b": 5.672, "c": 4.774}, "sites": [["Mg", "2a", 0, 0, 0], ["Ti", "2b", 0, 0.5, 0], ["Ti", "2e", 0.25, 0, 0.3958], ["Ti", "2f", 0.25, 0.5, 0.3897], ["Pt", "4h", 0, 0.2509, 0.5], ["Pt", "4k", 0.25, 0.2515, 0.8851]], "relaxed_in": "r²SCAN", "starting_structure": "a calculated one from the Alexandria database"}, "values": {"sites": {"Mg": {"Vzz_1e21_V_per_m2": -0.51, "asymmetry": 0.59, "isotope": "25Mg", "quadrupole_coupling_size_MHz": 2.46, "highest_NQR_line_MHz": 0.696}, "Ti1": {"Vzz_1e21_V_per_m2": -2.88, "asymmetry": 0.84, "isotope": "49Ti", "quadrupole_coupling_size_MHz": 17.2, "highest_NQR_line_MHz": 3.41}, "Ti2": {"Vzz_1e21_V_per_m2": -1.84, "asymmetry": 0.2, "isotope": "49Ti", "quadrupole_coupling_size_MHz": 11.0, "highest_NQR_line_MHz": 2.35}, "Ti3": {"Vzz_1e21_V_per_m2": -1.41, "asymmetry": 0.36, "isotope": "49Ti", "quadrupole_coupling_size_MHz": 8.41, "highest_NQR_line_MHz": 1.78}, "Pt1": {"Vzz_1e21_V_per_m2": 9.79, "asymmetry": 0.46, "Vzz_axis": "at 55° to its shortest bond (to Ti)"}, "Pt2": {"Vzz_1e21_V_per_m2": 4.88, "asymmetry": 0.56, "Vzz_axis": "along a"}}}, "ground_state": {"method": "r²SCAN", "program": "dft", "energy_above_hull_meV_per_atom": 44, "magnetic_order": "antiferromagnetic"}, "notes_on_the_results": {"notes": ["At Pt1, a coarser mesh of k-points changes the gradient by 6%.", "At Pt2, a coarser mesh of k-points changes the gradient by 8%.", "By Löwdin's projections in the DFT code, Pt1's d orbitals hold 9.02 electrons, and dxy + dx²−y² − (dxz + dyz)/2 − dz² is −0.07, with z along the axis of Vzz; Pt2's d orbitals hold 9.01 electrons, and dxy + dx²−y² − (dxz + dyz)/2 − dz² is −0.07, with z along the axis of Vzz. These counts move charge from anions to cations, so they compare only between sites with like neighbours, and to about 0.03 electron. A positive imbalance makes Vzz more positive, but uneven p orbitals, which aren't counted, often outweigh it.", "The gradient at Pt1 and Pt2 is what is left of large parts that cancel.", "At Mg, Ti1, Ti2 and Ti3, a coarser mesh of k-points may change the gradient by up to a quarter, or by 0.04 × 10²¹ V/m² where it is small.", "We haven't compared a gradient at Pt1 and Pt2 with measurement, so the known error doesn't cover it.", "Where the asymmetry is near 1, Vzz's sign and axis say little."]}, "run_times": {"this_property": ["r²SCAN single point with electric field gradients (32 atoms, 240 k-points, spin-polarised): 5.1 min on 16 vCPUs (Intel Xeon).", "r²SCAN single point with electric field gradients on a coarser k-mesh as a check (32 atoms, 128 k-points, spin-polarised): 3.2 min on 16 vCPUs (Intel Xeon).", "r²SCAN single point (32 atoms, 192 k-points, spin-polarised): 1.8 min on 16 vCPUs (Intel Xeon).", "Together these used 2.7 vCPU-hours."]}}